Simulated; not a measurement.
{"formula": "SrPd2Pt", "space_group": "R-3m", "property": "orbital make-up of the electronic states", "method": {"name": "r²SCAN, with Löwdin's projections of the states", "program": "our DFT code", "known_error": "In our tests on 61 crystals, our DFT code and VASP agreed within 0.05 eV on a centre and 1 point on a share nine times in ten, but another choice of orbitals often changes a share by 10 to 60% of itself, and typically moves a centre by 0.1 eV, or by 0.3 for an early metal's d and 0.7 for a metal's p."}, "notes": ["Our DFT code projects the states on free atoms' orbitals, made orthogonal by Löwdin's method, and our own script averages over energy, so counts and shares are approximate.", "A shell's centre is the mean energy of the middle 80% of its filled states, over all its element's atoms, and its marks are the means around their 10% and 90% points. Its count includes its share of the bonds, so a formally empty shell has one too.", "Energies are from the Fermi level, and states are counted down to −12 eV. A shell may have gaps between its marks, so its centre is a mean and needn't be a level. Weight in a distant band can pull a mark far out, and the centre too.", "Densities of states are of both spins, and are converged to about 5%, except beside narrow peaks and in dips. Those at the Fermi level are averaged over about 0.1 eV, so beside a steep edge they take in its tail.", "The rest of the states lies in shells that aren't named, such as most elements' outer s, or in no orbital, as between the atoms. Most metals' empty p shells aren't projected on, so their neighbours' counts and shares take in part of that weight.", "The empty d shell of Sr is projected on for the shares, and not for the counts.", "The d shell of Sr is wide enough to take in part of the neighbours' states, so its weight at the Fermi level can be too high.", "These states are calculated without spin–orbit coupling, which would split Pt 5d."], "structure": {"cell": {"a": 5.501, "c": 26.566}, "sites": [["Sr", "3a", 0, 0, 0], ["Sr", "6c", 0, 0, 0.14], ["Pd", "18h", 0.1661, 0.8339, 0.2507], ["Pt", "3b", 0, 0, 0.5], ["Pt", "6c", 0, 0, 0.3321]], "relaxed_in": "r²SCAN", "starting_structure": "a calculated one from the Open Quantum Materials Database"}, "values": {"filled_shells": {"Pd 4d": {"electrons_per_atom": 9.4, "centre_eV": -2.68, "lower_mark_eV": -4.4, "upper_mark_eV": -1.0}, "Pt 5d": {"electrons_per_atom": 9.2, "centre_eV": -2.59, "lower_mark_eV": -4.4, "upper_mark_eV": -0.8}}, "states_at_the_fermi_level_per_eV_per_atom": 0.76, "mean_states_per_eV_per_atom_in_ranges_from_the_fermi_level": {"−1.5 to 0 eV": 1.17, "−0.3 to 0 eV": 0.63, "0 to 0.3 eV": 0.69, "0 to 1.5 eV": 0.36}, "shares_at_the_fermi_level_percent": {"Pd 4d": 52, "Pt 5d": 31, "Sr 4d": 5, "the rest": 11}, "states_at_the_fermi_level_per_eV_per_atom_of_its_element": {"Sr 4d": 0.16, "Pd 4d": 0.78, "Pt 5d": 0.95}}, "ground_state": {"method": "r²SCAN", "program": "our DFT code", "energy_above_hull_meV_per_atom": 59, "magnetic_order": "none"}, "notes_on_the_results": {"notes": ["Within 1.5 eV of the Fermi level the density of states, per eV and atom and averaged over about 0.1 eV, is highest (1.75) at −1.15 eV. Within 1.5 eV of the Fermi level it is lowest (0.21) at +0.50 eV."]}, "run_times": {"this_property": ["Our DFT code, r²SCAN single point with density of states, 2 runs (12 atoms, 8×8×8 k-mesh, 14×14×14 k-mesh for the density of states): 35 to 57 s each on 16 vCPUs.", "Of these, the runs added for the analysis of the shells (methods run: r²SCAN) used 15 vCPU-minutes.", "Of these, the runs added for the analysis of the Fermi level (methods run: r²SCAN) used 9.3 vCPU-minutes.", "A calculation may also rest on runs that weren't added for it."]}}